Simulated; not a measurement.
{"step": "Al(N(CH3)2)(acac)* → Al(acac)* + N(CH3)2*", "abbreviations": {"acac": "acetylacetonate, C5H7O2"}, "face": "NiAl(110)", "about": "Part of a network of reactions for the thermal atomic layer deposition of NiAl on itself. The slab was cut from the crystal at rev-vdW-DF2's lattice (a = 2.881 Å), and is 6.2 Å thick, with its lowest 50% of atoms held and Al and Ni outermost. In rev-vdW-DF2 it had the lowest surface energy of 8 endings of 5 low-index faces that aren't polar, each in its smallest cell, at chemical potentials midway between those of the film's equilibria with its two neighbouring solids. In rev-vdW-DF2's tests of this slab with Cl, CO and an adatom, a finer k-mesh than the energies' moved an energy of adsorption by up to 0.02 eV (1.2%), a wider cell (where the site was the same) by 0.01 eV (1.1%), and more held layers by 0.04 eV (2.9%), where the percentages are of those energies' mean size.", "method": "Plane-wave PAW DFT in our DFT code. rev-vdW-DF2 made the structures and vibrations, from starts that learned potentials proposed, and r²SCAN+rVV10, optB88-vdW and RPBE are single points on those structures. optB88-vdW is close kin to rev-vdW-DF2, so their agreement shows little, and RPBE has no dispersion, so it binds large fragments too weakly. A star marks what is adsorbed. Each fragment is alone in its cell on a clean face, where a film that grows is crowded and rough. Energies are electronic, with no zero-point energy unless they say so. The slab is Al56Ni56, with its lowest 56 atoms held, in a cell of 1.64 nm² by 25 Å, with a dipole correction. Its k-mesh is 2×2 shifted for structures and 3×3 for energies, which are extrapolated from a Gaussian smearing of 0.2 eV. Each energy had a search for lower electronic states. rev-vdW-DF2's also tested for a magnet, and the other methods have spin only where it found one. Wavenumbers are with the slab held still, so by the reduced mass the stretch of a bond to one of its atoms is too low, by up to about half where that atom is much the lighter. Reactants and products are each at their lowest found, and apart, from runs that aren't among those timed here. Atoms count as bonded within 1.22 times the sum of their covalent radii plus 0.1 Å, and hollows of different stacking aren't told apart.", "search": "The learned potential PET-MAD began 18 scans and 40 guesses with the bonds half made, and refined the lowest, which it also tried at 24 other places. Another learned potential climbed from 32 copies of the lowest tops. DFT tried 4 of the lowest paths, and a lower one may exist. Moves between sites and conformers are taken to be faster than the step. One calculator jumped between all these structures, which is the likely cause of any warning on its trajectory's energy.", "known_errors": ["Against 15 barriers of small molecules on Ru, Rh, Ir and NiAl, derived from measurements (three are those of functionals that match molecular beams, one of them RPBE), the mean absolute error was 0.41 eV (46% of the mean size) in rev-vdW-DF2, 0.50 (55%) in r²SCAN+rVV10, 0.35 (39%) in optB88-vdW and 0.16 (18%) in RPBE. On average rev-vdW-DF2 put the 7 from the gas 0.56 eV (77%) too low, the 5 splittings on the surface 0.29 eV (31%) too low and the 3 recombinations 0.28 eV (22%) too high. In rev-vdW-DF2, 29 differences between them of over 0.2 eV (0.87 on average) were 58% off, and 86% had the right sign. So rev-vdW-DF2 missed our pass mark (0.2 eV and 25%, with differences under 50% off and 85% right in sign). RPBE met it. Trends between faces are barely tested. No measured case had a halogen, a precursor or a large ligand, or was on Mo or a silicide.", "In all 26 whole reactions that were checked against tabulated enthalpies (of metal halides, carbonyls and RuO₄), all four methods put the way from the gaseous precursor to the film too far uphill, by a mean 1.6 to 1.9 eV a molecule (47% to 57% of the mean size). Their spread doesn't show this error, and how it's shared among the steps is unknown.", "A random 162 steps were searched again on PET-MAD alone, about three times as hard and from another seed. In rev-vdW-DF2 its top was over 0.1 eV lower (about 14% of a typical barrier) in 24, and that much higher in 11. Only 10 of the lower ones were converged saddles that lead to the products, and those were at most 0.5 eV lower.", "As a test of the program alone, VASP made r²SCAN+rVV10 single points on the same structures for 1099 steps of smaller fragments without spin. Its barriers differed from our DFT code's by a mean 0.004 eV (0.6% of their mean size), and by at most 0.03."], "outcome": "The top is a saddle that was converged on DFT's forces, with a negative curvature along its mode. DFT relaxations from its two sides gave the structures before and after it. Those could stop at 0.05 eV/Å, so either may be a shelf and no true minimum.", "top_above_the_reactants_eV": {"rev-vdW-DF2": 1.2, "r²SCAN+rVV10": 1.25, "optB88-vdW": 1.24, "RPBE": 0.91, "range": "0.34 eV, 30% of their mean size (0.05 eV without RPBE)"}, "reaction_energy_eV": {"rev-vdW-DF2": 1.02, "r²SCAN+rVV10": 1.07, "optB88-vdW": 1.08, "RPBE": 0.88, "range": "0.20 eV, 20% of their mean size (0.06 eV without RPBE)", "signs": "agree"}, "rates": {"about": "By transition-state theory, at kT/h over the highest in free energy of the top and the two sides, with no tunnelling, diffusion or count of equivalent paths. Where two fragments meet, a constant is per site, and is to be multiplied by both coverages. The adsorbate's atoms vibrate harmonically on a rigid slab, with imaginary modes and those under 50 cm⁻¹ raised to that, which understates the entropy of what is loosely bound.", "°C": [200, 300, 400], "forward": {"rev-vdW-DF2_zero_point_change_to_the_top_eV": -0.05, "rev-vdW-DF2_prefactor_over_the_top_at_300_°C_per_s": "2.4e+13", "log10_rate_constant_per_s": {"rev-vdW-DF2": [1.2, 3.3, 4.9], "r²SCAN+rVV10": [0.5, 2.8, 4.4], "optB88-vdW": [0.7, 2.9, 4.5], "RPBE": [4.2, 5.9, 7.0], "range": [3.7, 3.1, 2.6], "range_without_RPBE": [0.7, 0.5, 0.5]}}, "backward": {"rev-vdW-DF2_zero_point_change_to_the_top_eV": -0.01, "rev-vdW-DF2_prefactor_over_the_top_at_300_°C_per_s": "5.9e+12", "log10_rate_constant_per_s": {"rev-vdW-DF2": [11.0, 11.3, 11.6], "r²SCAN+rVV10": [10.9, 11.2, 11.5], "optB88-vdW": [11.1, 11.4, 11.6], "RPBE": [12.5, 12.6, 12.6], "range": [1.6, 1.4, 1.1], "range_without_RPBE": [0.2, 0.2, 0.1]}}}, "in_rev-vdW-DF2": {"apart": {"Al(N(CH3)2)(acac)*": "Al to 1 Al and 1 Ni; N to 1 Al", "Al(acac)*": "Al to 2 Al and 2 Ni", "N(CH3)2*": "N to 2 Al"}, "along_the_path": {"before": {"eV_against_the_top_on_the_structures_mesh": -1.18, "parting_Al1–N20_Å": 1.93, "bonded": "Al to 1 Al and 1 Ni; N to 1 Al"}, "top": {"eV_against_the_top_on_the_structures_mesh": 0.0, "parting_Al1–N20_Å": 4.06, "bonded": "Al to 2 Al and 2 Ni; N to 1 Al"}, "after": {"eV_against_the_top_on_the_structures_mesh": -0.17, "parting_Al1–N20_Å": 4.61, "bonded": "Al to 2 Al and 2 Ni; N to 1 Al and 1 Ni"}}, "at_the_top": {"bonds_to_the_slab_Å": {"Al1–Ni(s)": [2.35, 2.41], "Al1–Al(s)": [2.84, 2.86], "N20–Al(s)": [1.87]}, "own_bonds_Å": {"C2–C6": 1.49, "Al1–O7": 1.83, "C6–O7": 1.3, "C6–C8": 1.4, "C8–C10": 1.4, "C10–C11": 1.49, "Al1–O15": 1.83, "C10–O15": 1.3, "C16–N20": 1.45, "N20–C21": 1.45}, "bader_charge_e": 0.27, "bader_charges_e": {"Al1": 1.92, "C2": 0.02, "C6": 0.72, "O7": -1.32, "C8": -0.04, "C10": 0.72, "C11": 0.02, "O15": -1.31, "C16": 0.33, "N20": -1.32, "C21": 0.34}, "work_function_eV": {"clean": 4.87, "with_it": 3.57}, "d_band_centre_of_the_bonded_atoms_when_clean_eV": -1.54, "largest_move_of_a_slab_atom_Å": 0.26, "wavenumbers_cm-1": "14i 18 23 40 77 83 96 107 117 132 137 141 155 167 204 227 242 253 266 312 360 385 415 493 527 536 602 644 685 787 931 937 937 1003 1008 1017 1018 1034 1062 1104 1141 1171 1215 1285 1338 1349 1357 1377 1397 1401 1413 1414 1415 1423 1426 1430 1445 1504 1524 2837 2844 2878 2887 2928 2942 2944 2944 2998 2999 3055 3056 3122", "structure_Å": "Al1 0.00 0.00 1.80; C2 -2.30 1.56 4.83; H3 -3.18 1.68 4.18; H4 -1.85 2.56 4.92; H5 -2.62 1.21 5.82; C6 -1.34 0.63 4.17; O7 -0.88 1.03 3.03; C8 -0.97 -0.59 4.76; H9 -1.40 -0.86 5.72; C10 -0.01 -1.44 4.19; C11 0.41 -2.71 4.87; H12 1.51 -2.73 4.95; H13 0.13 -3.56 4.23; H14 -0.04 -2.83 5.86; O15 0.57 -1.21 3.05; C16 4.27 0.97 2.88; H17 4.22 1.91 2.31; H18 3.50 1.02 3.68; H19 5.26 0.92 3.38; N20 4.05 -0.18 2.02; C21 4.06 -1.41 2.80; H22 3.81 -2.28 2.17; H23 5.06 -1.59 3.25; H24 3.32 -1.36 3.62; Al(s) -1.27 1.70 -0.09; Al(s) 1.17 -1.78 -0.10; Ni(s) 1.09 0.78 -0.13; Ni(s) -1.18 -0.84 -0.13; Al(s) 3.45 -0.03 0.26"}}, "notes": ["Whatever has over nine atoms other than H is in a wider cell than the rest. Each energy is taken against its own cell's clean slab."], "run_times": ["a search for a fragment's poses with the learned potential PET-MAD (136 atoms): 1,261 s on 16 vCPUs (AMD EPYC).", "a search for a step's saddles with the learned potential PET-MAD (136 atoms): 2,058 s on 16 vCPUs (AMD EPYC).", "rev-vdW-DF2 search for a saddle and its ends in our DFT code, with the learned potential PET-MAD choosing the steps, 2 runs (136 atoms): 367 to 6,332 s each on 16 vCPUs (AMD EPYC, Intel Xeon).", "rev-vdW-DF2 relaxation of a slab in our DFT code (112 atoms): 39 s on 16 vCPUs (AMD EPYC).", "rev-vdW-DF2 single point on a slab in our DFT code, with a search for lower electronic states, 3 runs (112 to 136 atoms): 30 to 550 s each on 16 vCPUs (AMD EPYC).", "r²SCAN+rVV10 single point on a slab in our DFT code, with a search for lower electronic states, 2 runs (112 to 136 atoms): 181 to 252 s each on 16 vCPUs (AMD EPYC).", "optB88-vdW single point on a slab in our DFT code, with a search for lower electronic states, 2 runs (112 to 136 atoms): 49 to 75 s each on 16 vCPUs (AMD EPYC).", "RPBE single point on a slab in our DFT code, with a search for lower electronic states, 2 runs (112 to 136 atoms): 39 to 72 s each on 16 vCPUs (AMD EPYC).", "searches for saddles and their ends with a learned potential, and not DFT (136 atoms): 17 s on one shared H100.", "rev-vdW-DF2 force constants of an adsorbate by finite differences in our DFT code, 4 runs (136 atoms): 823 to 1,339 s each on 16 vCPUs (AMD EPYC, Intel Xeon)."]}